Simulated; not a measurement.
{"formula": "CdAl2Te2Se2", "space_group": "P1", "property": "spin–orbit splittings at the band edges", "method": {"name": "r²SCAN with spin–orbit coupling", "program": "dft", "known_error": "In our tests on 11 semiconductors with no atom heavier than tellurium, r²SCAN's split-off energies were typically 5% under the measured ones (in Carrier and Wei, arXiv:cond-mat/0403409), while its gaps are usually too narrow, and its spin splittings have had only one test against measurement (Sakano et al., arXiv:1205.3005)."}, "notes": ["The bands, and so the gap, were made self-consistent with spin–orbit coupling, with no atom moved.", "The remaining notes are on the crystal's structure and ground state.", "The gap in r²SCAN+rVV10 is typically 20 to 30% too narrow, by our tests."], "structure": {"cell": {"a": 5.953, "b": 6.022, "c": 6.965, "alpha": 114.32, "beta": 114.47, "gamma": 90.21}, "sites": [["Cd", "1a", 0, 0, 0], ["Al", "1a", 0.5025, 0.4677, 0.0066], ["Al", "1a", 0.7276, 0.2385, 0.5041], ["Te", "1a", 0.1347, 0.5877, 0.7221], ["Te", "1a", 0.8833, 0.8513, 0.2861], ["Se", "1a", 0.3962, 0.3838, 0.2713], ["Se", "1a", 0.5955, 0.1207, 0.7388]], "relaxed_in": "r²SCAN+rVV10", "starting_structure": "a calculated one from the Open Quantum Materials Database"}, "values": {"r²SCAN_gap_without_the_coupling_eV": 2.26, "r²SCAN_gap_with_the_coupling_eV": 2.19, "valence_top_at": "Γ", "conduction_bottom_at": "Γ", "valence_spin_splitting_meV": 0, "valence_spin_splitting_coefficient_α_eV_Å": 0.1, "conduction_spin_splitting_meV": 0, "conduction_spin_splitting_coefficient_α_eV_Å": 0.15}, "ground_state": {"method": "r²SCAN+rVV10", "program": "dft", "energy_above_hull_meV_per_atom": 18, "magnetic_order": "none"}, "notes_on_the_results": {"notes": ["Without the coupling, neither edge is a threefold level that lies clear of the other bands, so no split-off energy is given.", "Spins at the valence edge: the band's two branches lie within 1 meV of each other. Near Γ they part by 2αk, with a linear coefficient α of 0.10 eV Å roughly along [2 0 1] and next to nothing across it. The spins keep mostly to one axis, roughly along [0 1 1]. Their component along it makes up 99% of their squared length, with each direction of k weighted by its splitting squared. Rashba's pattern makes up 45% of the spins' squared length, with the same weights.", "Spins at the conduction edge: the band's two branches lie within 1 meV of each other. Near Γ they part by 2αk, with a linear coefficient α of 0.15 eV Å roughly along [1 −1 1], 0.10 roughly along [2 1 0], and next to nothing at right angles to both. The spins mix Rashba's pattern with Dresselhaus's. Their component along any one axis makes up at most 65% of their squared length, with each direction of k weighted by its splitting squared. Rashba's pattern makes up 43% of the spins' squared length, with the same weights."]}, "run_times": {"this_property": ["r²SCAN single point, 2 runs (7 atoms): 22 s (4×4×4 k-mesh) and 64 s (216 k-points) on 4 vCPUs (Intel Xeon).", "r²SCAN single point with band energies (7 atoms, 4×4×4 k-mesh, bands at 197 k-points): 16 s on 16 vCPUs (Intel Xeon).", "r²SCAN single point with band energies (7 atoms, 4×4×4 k-mesh, bands at 37 k-points): 20 s on 4 vCPUs (Intel Xeon).", "r²SCAN+SOC single point with band energies (7 atoms, 4×4×4 k-mesh, with a search for the band edges over many further k-points): 58 s on 16 vCPUs (Intel Xeon).", "Together these used 27 vCPU-minutes."]}}